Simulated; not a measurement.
{"formula": "ZnScInTe3", "space_group": "Cmcm", "property": "spin–orbit splittings at the band edges", "method": {"name": "r²SCAN with spin–orbit coupling", "program": "dft", "known_error": "In our tests on 11 semiconductors with no atom heavier than tellurium, r²SCAN's split-off energies were typically 5% under the measured ones (in Carrier and Wei, arXiv:cond-mat/0403409), while its gaps are usually too narrow, and its spin splittings have had only one test against measurement (Sakano et al., arXiv:1205.3005)."}, "notes": ["The bands, and so the gap, were made self-consistent with spin–orbit coupling, with no atom moved.", "The crystal has an inversion, which with time reversal keeps every level twofold, so no band's spins are split.", "Coordinates of k are in the reciprocal axes of the conventional cell.", "The remaining notes are on the crystal's structure and ground state.", "Without spin–orbit coupling, a narrow gap in r²SCAN+rVV10 of a compound of Sb, Te, Hg or Tl can be too wide as well as too narrow."], "values": {"r²SCAN_gap_without_the_coupling_eV": 0.81, "r²SCAN_gap_with_the_coupling_eV": 0.71, "valence_top_at": "near k = (0, 0.58, 0)", "conduction_bottom_at": "zone-boundary point k = (0.5, 0.5, 0)", "valence_spin_splitting_meV": 0, "valence_spin_splitting_coefficient_α_eV_Å": 0, "conduction_spin_splitting_meV": 0, "conduction_spin_splitting_coefficient_α_eV_Å": 0}, "structure": {"cell": {"a": 4.195, "b": 14.911, "c": 11.025}, "sites": [["Zn", "4c", 0, 0.4647, 0.25], ["Sc", "4a", 0, 0, 0], ["In", "4c", 0, 0.7577, 0.25], ["Te", "4c", 0, 0.0752, 0.25], ["Te", "8f", 0, 0.3662, 0.0532]], "relaxed_in": "r²SCAN+rVV10", "starting_structure": "a calculated one from the Open Quantum Materials Database"}, "ground_state": {"method": "r²SCAN+rVV10", "program": "dft", "energy_above_hull_meV_per_atom": 40, "magnetic_order": "none"}, "notes_on_the_results": {"notes": ["Without the coupling, neither edge is a threefold level that lies clear of the other bands, so no split-off energy is given."]}, "run_times": {"this_property": ["r²SCAN single point, 2 runs (12 atoms): 8 s (24 k-points) and 15 s (120 k-points) on 4 vCPUs (AMD EPYC).", "r²SCAN single point with band energies (12 atoms, 80 k-points, bands at 101 k-points): 13 s on 16 vCPUs (AMD EPYC).", "r²SCAN single point with band energies (12 atoms, 80 k-points, bands at 23 k-points): 18 s on 4 vCPUs (AMD EPYC).", "r²SCAN+SOC single point with band energies (12 atoms, 81 k-points, with a search for the band edges over many further k-points): 22 s on 16 vCPUs (AMD EPYC).", "Together these used 12 vCPU-minutes."]}}